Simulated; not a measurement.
{"material": "amorphous P₀.₈Y₀.₂O₂.₃ on 3C-SiC", "family": "amorphous insulators on silicon, germanium and other cubic channels", "design": {"channel": "3C-SiC", "host": "P", "guest": "Y", "share": 0.2, "nitrogen": 0}, "what": "one periodic stack of amorphous P₀.₈Y₀.₂O₂.₃ and 3C-SiC(001), with two interfaces", "formula": "Y5C60O80P21Si70", "method": "A stack is periodic, with two abrupt interfaces on 3C-SiC(001), and has no native oxide, interlayer, hydrogen or fixed charge. Both of the channel's faces end in Si. The insulator has just enough extra anions to take the electrons of the faces' cut bonds. The insulator was melted and quenched between the faces by the learned potential PET-MAD, with every mass set to 25 u, under restraints that keep the channel whole, its back bonds free of anions, the anions apart and the film unpolarised. Then r²SCAN relaxed it for up to about eight steps at one k-point, with the channel's inner planes held, and lined up the two sides by the potentials at their atoms. The insulator's edges are medians over 6 cells of the glass alone, which PET-MAD quenched and r²SCAN relaxed. They are from PBE0 with 1/ε∞ of exact exchange, in one snapshot of PET-MAD's zero-point and 300 K vibrations. The channel's edges are HSE06's at r²SCAN's lattice, with the valence edge raised as spin–orbit coupling raises r²SCAN's. The code is our DFT code, but for the channel's lattice and spin–orbit shift and the glass's ε∞, which are VASP's.", "check_against_measurements": {"summary": "This method failed its check, against internal photoemission from one group on 12 channels and photoemission from seven groups on silicon. Between channels, a change in the insulator's conduction edge over the channel's valence edge was 0.68 eV off (root mean square), where 0.5 was allowed and predicting no change gives 0.70. A change of insulator was 0.69 eV off for electrons, against 0.64, and 0.87 for holes, against 0.92. Without silica, both were about twice as far off as predicting no change. Against internal photoemission, the conduction edges of insulators other than silica lay 0.5 eV too low on silicon, on average, and 0.5 eV too high on germanium. Barriers for holes were 0.7 eV too high on average, and Al₂O₃'s and HfO₂'s on silicon 0.9 to 2.3 eV too high. Nine of the alloy channels weren't compared, SiGe among them. The channel's gap, which the barrier for electrons subtracts, is unchecked, as are the density, the permittivity and the bonds.", "properties": {}}, "caveats": ["The potential feels no long-range field, and it sets where the ions near the interface end up, and so the interface's dipole. Melting eight pairs again in r²SCAN moved their mean barriers by up to 0.7 eV, and the standard errors leave that out.", "A stack has a gap if r²SCAN gives it over 0.3 eV at its one k-point. The others are averaged in, and the mean is unsound if they are the majority.", "By our own rule, a cell is partly crystallised if its cations' strongest Bragg peak is over half a perfect crystal's. Glassy ones have 0.15 to 0.4 of it, and some lie between.", "The hybrid's gaps of these glasses can miss those of real films by about 2 eV either way. Silica's is 9.9 eV against a measured 8.9 (Afanas'ev and Stesmans, 2000)."], "this_stack": {"electron_barrier_ev": 3.938, "hole_barrier_ev": 3.114, "r2scan_gap_at_one_k_point_ev": 2.511}, "mean_of_all_stacks": {"electron_barrier_ev": 3.968, "hole_barrier_ev": 3.085, "percent_with_a_gap": 80.0}, "partly_crystallised": false, "strongest_bragg_peak_of_the_cations": 0.338, "mean_atom_of_the_channel_faces": {"bonds_to_insulator_anions": 2.0, "bonds_to_insulator_cations": 0.0, "bonds_along_the_face": 0.0, "share_with_under_four_bonds": 0.0}, "largest_force_left_ev_angstrom": 0.128, "quench_ps": 14.1, "structure_from_learned_potential": {"lattice_angstrom": [[8.708, 4.354, 0.0], [-4.354, 8.708, 0.0], [0.0, 0.0, 33.859]], "sites_fractional": [["Si", 0.9693, 0.9791, 0.3849], ["Si", 0.331, 0.1203, 0.3879], ["Si", 0.2032, 0.4029, 0.3849], ["Si", 0.5011, 0.501, 0.3848], ["Si", 0.3933, 0.7977, 0.385], ["Si", 0.6842, 0.8947, 0.3836], ["Si", 0.6172, 0.2054, 0.3833], ["Si", 0.9064, 0.3017, 0.3852], ["Si", 0.7987, 0.599, 0.3849], ["Si", 0.0963, 0.6975, 0.3846], ["C", 0.2559, 0.2515, 0.3543], ["C", 0.3457, 0.9566, 0.3565], ["C", 0.4477, 0.6503, 0.3533], ["C", 0.5544, 0.3522, 0.353], ["C", 0.6499, 0.0498, 0.3524], ["C", 0.7454, 0.7476, 0.353], ["C", 0.8522, 0.4493, 0.3535], ["C", 0.9536, 0.1443, 0.3557], ["C", 0.0429, 0.8456, 0.3525], ["C", 0.1498, 0.5494, 0.3534], ["Si", 0.1033, 0.1972, 0.3225], ["Si", 0.1966, 0.9026, 0.3224], ["Si", 0.2991, 0.5999, 0.3213], ["Si", 0.4035, 0.3016, 0.3211], ["Si", 0.4981, 0.0013, 0.3214], ["Si", 0.5974, 0.6985, 0.3211], ["Si", 0.7025, 0.4014, 0.321], ["Si", 0.8011, 0.0989, 0.3211], ["Si", 0.8953, 0.7972, 0.3205], ["Si", 0.0005, 0.4999, 0.3213], ["C", 0.15, 0.05, 0.2893], ["C", 0.45, 0.15, 0.2893], ["C", 0.35, 0.45, 0.2893], ["C", 0.65, 0.55, 0.2893], ["C", 0.55, 0.85, 0.2893], ["C", 0.85, 0.95, 0.2893], ["C", 0.75, 0.25, 0.2893], ["C", 0.05, 0.35, 0.2893], ["C", 0.95, 0.65, 0.2893], ["C", 0.25, 0.75, 0.2893], ["Si", 0.0, 0.0, 0.2572], ["Si", 0.3, 0.1, 0.2572], ["Si", 0.2, 0.4, 0.2572], ["Si", 0.5, 0.5, 0.2572], ["Si", 0.4, 0.8, 0.2572], ["Si", 0.7, 0.9, 0.2572], ["Si", 0.6, 0.2, 0.2572], ["Si", 0.9, 0.3, 0.2572], ["Si", 0.8, 0.6, 0.2572], ["Si", 0.1, 0.7, 0.2572], ["C", 0.25, 0.25, 0.225], ["C", 0.35, 0.95, 0.225], ["C", 0.45, 0.65, 0.225], ["C", 0.55, 0.35, 0.225], ["C", 0.65, 0.05, 0.225], ["C", 0.75, 0.75, 0.225], ["C", 0.85, 0.45, 0.225], ["C", 0.95, 0.15, 0.225], ["C", 0.05, 0.85, 0.225], ["C", 0.15, 0.55, 0.225], ["Si", 0.1, 0.2, 0.1929], ["Si", 0.2, 0.9, 0.1929], ["Si", 0.3, 0.6, 0.1929], ["Si", 0.4, 0.3, 0.1929], ["Si", 0.5, 1.0, 0.1929], ["Si", 0.6, 0.7, 0.1929], ["Si", 0.7, 0.4, 0.1929], ["Si", 0.8, 0.1, 0.1929], ["Si", 0.9, 0.8, 0.1929], ["Si", 1.0, 0.5, 0.1929], ["C", 0.15, 0.05, 0.1607], ["C", 0.45, 0.15, 0.1607], ["C", 0.35, 0.45, 0.1607], ["C", 0.65, 0.55, 0.1607], ["C", 0.55, 0.85, 0.1607], ["C", 0.85, 0.95, 0.1607], ["C", 0.75, 0.25, 0.1607], ["C", 0.05, 0.35, 0.1607], ["C", 0.95, 0.65, 0.1607], ["C", 0.25, 0.75, 0.1607], ["Si", 0.0, 0.0, 0.1286], ["Si", 0.3, 0.1, 0.1286], ["Si", 0.2, 0.4, 0.1286], ["Si", 0.5, 0.5, 0.1286], ["Si", 0.4, 0.8, 0.1286], ["Si", 0.7, 0.9, 0.1286], ["Si", 0.6, 0.2, 0.1286], ["Si", 0.9, 0.3, 0.1286], ["Si", 0.8, 0.6, 0.1286], ["Si", 0.1, 0.7, 0.1286], ["C", 0.25, 0.25, 0.0964], ["C", 0.35, 0.95, 0.0964], ["C", 0.45, 0.65, 0.0964], ["C", 0.55, 0.35, 0.0964], ["C", 0.65, 0.05, 0.0964], ["C", 0.75, 0.75, 0.0964], ["C", 0.85, 0.45, 0.0964], ["C", 0.95, 0.15, 0.0964], ["C", 0.05, 0.85, 0.0964], ["C", 0.15, 0.55, 0.0964], ["Si", 0.1001, 0.1981, 0.0644], ["Si", 0.2011, 0.898, 0.0648], ["Si", 0.2998, 0.5991, 0.0646], ["Si", 0.3999, 0.3016, 0.0643], ["Si", 0.4981, 0.0042, 0.0649], ["Si", 0.599, 0.7031, 0.0648], ["Si", 0.7033, 0.4029, 0.0628], ["Si", 0.8009, 0.1032, 0.0644], ["Si", 0.8987, 0.7965, 0.0643], ["Si", 0.9954, 0.4963, 0.0623], ["C", 0.1522, 0.0463, 0.033], ["C", 0.4499, 0.1534, 0.032], ["C", 0.3493, 0.4515, 0.0318], ["C", 0.6491, 0.5578, 0.0318], ["C", 0.5471, 0.8554, 0.0332], ["C", 0.8514, 0.9492, 0.0343], ["C", 0.7543, 0.2525, 0.0299], ["C", 0.0487, 0.3439, 0.0307], ["C", 0.9416, 0.6463, 0.0286], ["C", 0.2493, 0.7469, 0.0322], ["Si", 0.0056, 0.9823, 0.0027], ["Si", 0.2996, 0.1019, 0.0012], ["Si", 0.1995, 0.3971, 0.0006], ["Si", 0.5009, 0.5031, 0.0014], ["Si", 0.3979, 0.8044, 0.0017], ["Si", 0.6962, 0.9206, 0.004], ["Si", 0.5974, 0.208, 0.9997], ["Si", 0.9131, 0.2704, 0.9954], ["Si", 0.7779, 0.6264, 0.9944], ["Si", 0.1001, 0.6922, 0.0005], ["P", 0.3074, 0.7622, 0.6948], ["O", 0.8239, 0.9428, 0.4074], ["O", 0.3024, 0.619, 0.6723], ["O", 0.0167, 0.1251, 0.4731], ["O", 0.9264, 0.6899, 0.6315], ["P", 0.9467, 0.0145, 0.506], ["O", 0.5048, 0.0486, 0.857], ["O", 0.053, 0.84, 0.9783], ["O", 0.6426, 0.031, 0.6307], ["P", 0.1419, 0.0497, 0.4538], ["O", 0.1935, 0.0382, 0.8268], ["O", 0.942, 0.8765, 0.4899], ["O", 0.6476, 0.7448, 0.5966], ["O", 0.9596, 0.5208, 0.5721], ["O", 0.8038, 0.0807, 0.5151], ["O", 0.6119, 0.5825, 0.8153], ["O", 0.7473, 0.2367, 0.6663], ["O", 0.6715, 0.0982, 0.8017], ["O", 0.3526, 0.4497, 0.4064], ["O", 0.7644, 0.4281, 0.4839], ["O", 0.854, 0.2271, 0.5968], ["O", 0.6465, 0.8678, 0.5297], ["O", 0.5477, 0.3575, 0.9792], ["P", 0.4652, 0.602, 0.833], ["O", 0.7336, 0.7237, 0.8667], ["O", 0.9031, 0.3508, 0.955], ["O", 0.2925, 0.2662, 0.8535], ["O", 0.3803, 0.4692, 0.8157], ["O", 0.6493, 0.5509, 0.4061], ["P", 0.3963, 0.3081, 0.8188], ["Y", 0.3159, 0.9151, 0.7843], ["P", 0.7699, 0.6125, 0.8359], ["O", 0.2865, 0.1564, 0.5326], ["P", 0.1673, 0.5179, 0.6753], ["O", 0.6855, 0.8754, 0.6967], ["O", 0.5407, 0.8478, 0.4071], ["O", 0.1523, 0.5461, 0.9779], ["O", 0.0529, 0.044, 0.5401], ["P", 0.6282, 0.1458, 0.8404], ["O", 0.2182, 0.9699, 0.4861], ["P", 0.9595, 0.5532, 0.6137], ["O", 0.1881, 0.8474, 0.6752], ["P", 0.664, 0.4709, 0.5133], ["O", 0.4858, 0.8925, 0.914], ["O", 0.0769, 0.5545, 0.7075], ["P", 0.5514, 0.9367, 0.7074], ["O", 0.0548, 0.3509, 0.4067], ["P", 0.6187, 0.7285, 0.5537], ["O", 0.8148, 0.9581, 0.5777], ["P", 0.3896, 0.5734, 0.5172], ["Y", 0.7985, 0.868, 0.6374], ["O", 0.4798, 0.1587, 0.4081], ["O", 0.4392, 0.8434, 0.6811], ["O", 0.2287, 0.3637, 0.6772], ["O", 0.7598, 0.2512, 0.4067], ["P", 0.2186, 0.0187, 0.5348], ["P", 0.8626, 0.2878, 0.6357], ["O", 0.2418, 0.1411, 0.431], ["Y", 0.611, 0.7001, 0.9175], ["O", 0.4669, 0.5904, 0.8774], ["O", 0.6204, 0.3828, 0.5477], ["P", 0.45, 0.0376, 0.9024], ["Y", 0.4366, 0.2721, 0.57], ["O", 0.0698, 0.186, 0.8784], ["O", 0.3447, 0.9508, 0.9802], ["O", 0.6535, 0.0603, 0.9798], ["O", 0.7366, 0.7889, 0.9765], ["O", 0.0812, 0.9588, 0.4215], ["O", 0.5426, 0.2919, 0.8377], ["O", 0.861, 0.448, 0.6398], ["O", 0.5112, 0.2568, 0.6347], ["O", 0.2908, 0.6371, 0.4908], ["O", 0.005, 0.2528, 0.6585], ["O", 0.4983, 0.9392, 0.7484], ["O", 0.8009, 0.4788, 0.8594], ["O", 0.7101, 0.6212, 0.5323], ["O", 0.248, 0.2485, 0.9786], ["O", 0.4669, 0.6912, 0.5453], ["O", 0.7292, 0.1701, 0.8734], ["O", 0.3497, 0.4623, 0.5463], ["P", 0.2014, 0.1308, 0.8622], ["O", 0.1988, 0.1066, 0.6762], ["O", 0.9474, 0.6501, 0.4062], ["Y", 0.8827, 0.3137, 0.8934], ["O", 0.7418, 0.5584, 0.9528], ["O", 0.113, 0.5179, 0.6318], ["O", 0.9584, 0.1157, 0.9775], ["O", 0.2966, 0.7453, 0.7379], ["P", 0.1106, 0.9787, 0.6951], ["P", 0.1649, 0.2393, 0.6518], ["O", 0.2457, 0.7464, 0.4058], ["O", 0.2841, 0.0468, 0.8947], ["O", 0.1452, 0.9809, 0.7379], ["P", 0.6066, 0.156, 0.6532], ["O", 0.5213, 0.5193, 0.4924], ["O", 0.5402, 0.0956, 0.6933], ["O", 0.3924, 0.7273, 0.8171], ["O", 0.8636, 0.6472, 0.8039], ["O", 0.2666, 0.9078, 0.5598], ["P", 0.7087, 0.0071, 0.549], ["O", 0.4876, 0.1563, 0.9268], ["O", 0.4544, 0.6566, 0.977], ["O", 0.2202, 0.2364, 0.6116], ["O", 0.369, 0.2283, 0.783], ["O", 0.5908, 0.0999, 0.5554], ["O", 0.9706, 0.9752, 0.6779]]}, "structure_after_r2scan": {"lattice_angstrom": [[8.708, 4.354, 0.0], [-4.354, 8.708, 0.0], [0.0, 0.0, 33.859]], "sites_fractional": [["Si", 0.9711, 0.9792, 0.3856], ["Si", 0.3322, 0.1205, 0.387], ["Si", 0.2039, 0.4025, 0.3848], ["Si", 0.5018, 0.5009, 0.3847], ["Si", 0.3947, 0.7981, 0.3849], ["Si", 0.6856, 0.8949, 0.3835], ["Si", 0.6174, 0.2053, 0.3832], ["Si", 0.9067, 0.3013, 0.385], ["Si", 0.7993, 0.5989, 0.3849], ["Si", 0.0972, 0.6973, 0.3848], ["C", 0.2562, 0.2517, 0.3541], ["C", 0.3464, 0.9567, 0.3565], ["C", 0.4485, 0.6504, 0.3534], ["C", 0.5546, 0.3523, 0.353], ["C", 0.6507, 0.0498, 0.3525], ["C", 0.7463, 0.7476, 0.3531], ["C", 0.8524, 0.4492, 0.3535], ["C", 0.9544, 0.1436, 0.356], ["C", 0.0444, 0.8464, 0.3532], ["C", 0.1503, 0.5496, 0.3534], ["Si", 0.1035, 0.1973, 0.3225], ["Si", 0.1972, 0.9026, 0.3225], ["Si", 0.2996, 0.6, 0.3214], ["Si", 0.4038, 0.3018, 0.3211], ["Si", 0.4989, 0.0016, 0.3215], ["Si", 0.5981, 0.6986, 0.3212], ["Si", 0.7026, 0.4015, 0.3211], ["Si", 0.8017, 0.0986, 0.3213], ["Si", 0.8965, 0.7977, 0.3208], ["Si", 0.0007, 0.5, 0.3214], ["C", 0.15, 0.05, 0.2893], ["C", 0.45, 0.15, 0.2893], ["C", 0.35, 0.45, 0.2893], ["C", 0.65, 0.55, 0.2893], ["C", 0.55, 0.85, 0.2893], ["C", 0.85, 0.95, 0.2893], ["C", 0.75, 0.25, 0.2893], ["C", 0.05, 0.35, 0.2893], ["C", 0.95, 0.65, 0.2893], ["C", 0.25, 0.75, 0.2893], ["Si", 0.0, 0.0, 0.2572], ["Si", 0.3, 0.1, 0.2572], ["Si", 0.2, 0.4, 0.2572], ["Si", 0.5, 0.5, 0.2572], ["Si", 0.4, 0.8, 0.2572], ["Si", 0.7, 0.9, 0.2572], ["Si", 0.6, 0.2, 0.2572], ["Si", 0.9, 0.3, 0.2572], ["Si", 0.8, 0.6, 0.2572], ["Si", 0.1, 0.7, 0.2572], ["C", 0.25, 0.25, 0.225], ["C", 0.35, 0.95, 0.225], ["C", 0.45, 0.65, 0.225], ["C", 0.55, 0.35, 0.225], ["C", 0.65, 0.05, 0.225], ["C", 0.75, 0.75, 0.225], ["C", 0.85, 0.45, 0.225], ["C", 0.95, 0.15, 0.225], ["C", 0.05, 0.85, 0.225], ["C", 0.15, 0.55, 0.225], ["Si", 0.1, 0.2, 0.1929], ["Si", 0.2, 0.9, 0.1929], ["Si", 0.3, 0.6, 0.1929], ["Si", 0.4, 0.3, 0.1929], ["Si", 0.5, 1.0, 0.1929], ["Si", 0.6, 0.7, 0.1929], ["Si", 0.7, 0.4, 0.1929], ["Si", 0.8, 0.1, 0.1929], ["Si", 0.9, 0.8, 0.1929], ["Si", 1.0, 0.5, 0.1929], ["C", 0.15, 0.05, 0.1607], ["C", 0.45, 0.15, 0.1607], ["C", 0.35, 0.45, 0.1607], ["C", 0.65, 0.55, 0.1607], ["C", 0.55, 0.85, 0.1607], ["C", 0.85, 0.95, 0.1607], ["C", 0.75, 0.25, 0.1607], ["C", 0.05, 0.35, 0.1607], ["C", 0.95, 0.65, 0.1607], ["C", 0.25, 0.75, 0.1607], ["Si", 0.0, 0.0, 0.1286], ["Si", 0.3, 0.1, 0.1286], ["Si", 0.2, 0.4, 0.1286], ["Si", 0.5, 0.5, 0.1286], ["Si", 0.4, 0.8, 0.1286], ["Si", 0.7, 0.9, 0.1286], ["Si", 0.6, 0.2, 0.1286], ["Si", 0.9, 0.3, 0.1286], ["Si", 0.8, 0.6, 0.1286], ["Si", 0.1, 0.7, 0.1286], ["C", 0.25, 0.25, 0.0964], ["C", 0.35, 0.95, 0.0964], ["C", 0.45, 0.65, 0.0964], ["C", 0.55, 0.35, 0.0964], ["C", 0.65, 0.05, 0.0964], ["C", 0.75, 0.75, 0.0964], ["C", 0.85, 0.45, 0.0964], ["C", 0.95, 0.15, 0.0964], ["C", 0.05, 0.85, 0.0964], ["C", 0.15, 0.55, 0.0964], ["Si", 0.1003, 0.1979, 0.0644], ["Si", 0.2013, 0.8981, 0.0647], ["Si", 0.2999, 0.5991, 0.0645], ["Si", 0.4, 0.3014, 0.0642], ["Si", 0.4982, 0.0037, 0.0647], ["Si", 0.5992, 0.7028, 0.0648], ["Si", 0.7033, 0.4026, 0.0629], ["Si", 0.8011, 0.1028, 0.0644], ["Si", 0.8987, 0.7966, 0.0643], ["Si", 0.9959, 0.4964, 0.0625], ["C", 0.1519, 0.0463, 0.0331], ["C", 0.4499, 0.1531, 0.0321], ["C", 0.3493, 0.4515, 0.032], ["C", 0.6495, 0.5574, 0.032], ["C", 0.5475, 0.8545, 0.0333], ["C", 0.8515, 0.9489, 0.0344], ["C", 0.7548, 0.2525, 0.0301], ["C", 0.0493, 0.344, 0.0312], ["C", 0.9421, 0.6461, 0.029], ["C", 0.2496, 0.747, 0.0323], ["Si", 0.0052, 0.9827, 0.0029], ["Si", 0.2993, 0.1017, 0.0015], ["Si", 0.1994, 0.3972, 0.001], ["Si", 0.501, 0.5028, 0.0018], ["Si", 0.3985, 0.8041, 0.0019], ["Si", 0.6966, 0.9191, 0.0044], ["Si", 0.5978, 0.2073, 0.0], ["Si", 0.914, 0.271, 0.9965], ["Si", 0.7798, 0.625, 0.9953], ["Si", 0.1001, 0.6926, 0.0009], ["P", 0.3456, 0.7861, 0.6958], ["O", 0.825, 0.9417, 0.4076], ["O", 0.3375, 0.6448, 0.6722], ["O", 0.0239, 0.1318, 0.4746], ["O", 0.9649, 0.7117, 0.6333], ["P", 0.9631, 0.0283, 0.5101], ["O", 0.5158, 0.0479, 0.858], ["O", 0.0527, 0.84, 0.9789], ["O", 0.6822, 0.0531, 0.6365], ["P", 0.1461, 0.0531, 0.4544], ["O", 0.2056, 0.0407, 0.8276], ["O", 0.9571, 0.8865, 0.4972], ["O", 0.6799, 0.7587, 0.6031], ["O", 0.9906, 0.5414, 0.5737], ["O", 0.82, 0.0945, 0.5197], ["O", 0.6225, 0.5754, 0.8158], ["O", 0.778, 0.2655, 0.6704], ["O", 0.6916, 0.1035, 0.8051], ["O", 0.3532, 0.4498, 0.4064], ["O", 0.7818, 0.4333, 0.4915], ["O", 0.8934, 0.2416, 0.6021], ["O", 0.667, 0.8804, 0.5364], ["O", 0.5487, 0.3575, 0.9799], ["P", 0.4766, 0.5979, 0.8335], ["O", 0.7422, 0.7176, 0.8672], ["O", 0.9084, 0.3536, 0.9561], ["O", 0.3036, 0.2661, 0.8551], ["O", 0.3915, 0.4645, 0.8159], ["O", 0.65, 0.5504, 0.4063], ["P", 0.4097, 0.3049, 0.8208], ["Y", 0.341, 0.9226, 0.7876], ["P", 0.7793, 0.6066, 0.8366], ["O", 0.3146, 0.1614, 0.536], ["P", 0.2015, 0.5454, 0.6764], ["O", 0.7234, 0.8965, 0.7023], ["O", 0.542, 0.8481, 0.4069], ["O", 0.1521, 0.5464, 0.9786], ["O", 0.0734, 0.0673, 0.5422], ["P", 0.6415, 0.1474, 0.8434], ["O", 0.23, 0.9838, 0.4873], ["P", 0.9938, 0.5746, 0.6152], ["O", 0.2293, 0.877, 0.6766], ["P", 0.6846, 0.4827, 0.5207], ["O", 0.4949, 0.8913, 0.915], ["O", 0.1106, 0.5885, 0.7078], ["P", 0.5878, 0.9564, 0.7122], ["O", 0.0553, 0.3503, 0.4064], ["P", 0.6449, 0.7408, 0.5606], ["O", 0.84, 0.9742, 0.5824], ["P", 0.412, 0.5889, 0.5249], ["Y", 0.8322, 0.8848, 0.6422], ["O", 0.4799, 0.1589, 0.4078], ["O", 0.4799, 0.8648, 0.6834], ["O", 0.2617, 0.3911, 0.6809], ["O", 0.7601, 0.2511, 0.4067], ["P", 0.2365, 0.0288, 0.5363], ["P", 0.8962, 0.3105, 0.6399], ["O", 0.2416, 0.1424, 0.4299], ["Y", 0.6191, 0.6962, 0.9186], ["O", 0.4766, 0.5856, 0.8778], ["O", 0.6417, 0.3998, 0.5565], ["P", 0.459, 0.0359, 0.9035], ["Y", 0.4562, 0.2835, 0.575], ["O", 0.0808, 0.1853, 0.8802], ["O", 0.3455, 0.9506, 0.9806], ["O", 0.6541, 0.0591, 0.9807], ["O", 0.7379, 0.7871, 0.977], ["O", 0.0793, 0.9587, 0.4242], ["O", 0.5546, 0.2922, 0.8407], ["O", 0.8943, 0.4711, 0.6419], ["O", 0.5391, 0.2719, 0.6398], ["O", 0.3169, 0.6596, 0.499], ["O", 0.0364, 0.2804, 0.6647], ["O", 0.5274, 0.9534, 0.7522], ["O", 0.8115, 0.4731, 0.8599], ["O", 0.7345, 0.6341, 0.5383], ["O", 0.2479, 0.2487, 0.9791], ["O", 0.4928, 0.7007, 0.5546], ["O", 0.7375, 0.1687, 0.8778], ["O", 0.3682, 0.4758, 0.553], ["P", 0.2117, 0.1308, 0.8634], ["O", 0.2295, 0.1353, 0.684], ["O", 0.9482, 0.6496, 0.4063], ["Y", 0.8937, 0.3133, 0.8955], ["O", 0.7471, 0.5573, 0.9533], ["O", 0.1474, 0.5361, 0.633], ["O", 0.958, 0.1167, 0.9779], ["O", 0.3324, 0.7632, 0.7385], ["P", 0.1446, 0.999, 0.6986], ["P", 0.1954, 0.2631, 0.6577], ["O", 0.247, 0.7472, 0.4059], ["O", 0.2938, 0.0441, 0.8954], ["O", 0.1736, 0.9911, 0.7416], ["P", 0.6402, 0.1775, 0.6583], ["O", 0.5423, 0.5321, 0.5002], ["O", 0.5782, 0.1163, 0.6989], ["O", 0.4065, 0.7239, 0.8173], ["O", 0.8726, 0.6406, 0.8044], ["O", 0.2763, 0.9127, 0.5605], ["P", 0.7305, 0.0208, 0.5544], ["O", 0.4942, 0.1565, 0.9273], ["O", 0.4555, 0.656, 0.9773], ["O", 0.2484, 0.2523, 0.6173], ["O", 0.3875, 0.2191, 0.7858], ["O", 0.613, 0.1128, 0.5622], ["O", 0.0067, 0.9959, 0.6801]]}, "definitions": "The barrier for holes is the channel's valence edge less the insulator's, and that for electrons is the insulator's conduction edge less the channel's. By our own rule, the glass's valence edge passes over one filled level for every 20 anions, which in oxides usually puts it 0.2 to 0.7 eV under the highest, and with nitrogen can put it further. Its conduction edge passes over up to as many empty levels that are spread over fewer than ten atoms.", "run_times": ["r²SCAN and HSE06 on the channel's crystal in our DFT code (8 atoms): 9 s on 16 vCPUs (AMD EPYC).", "melt, quench and vibrations of the glass with PET-MAD, 6 runs (112 atoms): 2,803 to 3,543 s each on 4 vCPUs (AMD EPYC).", "r²SCAN relaxation of the glass in our DFT code, 6 runs (112 atoms): 217 to 678 s each on 16 vCPUs (AMD EPYC).", "levels of the glass in our DFT code, once with HSE06 and twice with dielectric-dependent PBE0, 6 runs (112 atoms): 293 to 518 s each on 16 vCPUs (AMD EPYC, Intel Xeon).", "melt and quench of the insulator on the channel with PET-MAD, 10 runs (236 atoms): 594 to 3,563 s each on 16 vCPUs (AMD EPYC, Intel Xeon).", "r²SCAN relaxation of the stack in our DFT code, 10 runs (236 atoms): 132 to 321 s each on 16 vCPUs (AMD EPYC)."]}